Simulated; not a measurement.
{"formula": "BaGeV2O8", "space_group": "C2/m", "property": "band gap under pressure", "method": {"name": "r²SCAN, from cells of slightly less and more volume with the shape and atoms relaxed, at 0 K", "program": "dft", "known_error": "In our tests of r²SCAN on nine mostly stiff crystals without moments, the gap's dE/d ln V was on average 1.0 eV from the measured one and its dE/dP 7 meV per GPa, though a soft crystal's error per GPa can be many times that."}, "notes": ["The remaining notes are on the crystal's structure and ground state.", "In our tests on thirteen oxides of pentavalent V, the gap in r²SCAN was from 13% narrower than the measured one to 30% wider, and more often wider."], "caution": "Some of these results are doubtful; see the notes after them.", "structure": {"cell": {"a": 8.5, "b": 5.482, "c": 7.571, "beta": 94.2}, "sites": [["Ba", "2a", 0, 0, 0], ["Ge", "2c", 0, 0, 0.5], ["V", "4i", 0.3715, 0, 0.7001], ["O", "4i", 0.2184, 0, 0.5456], ["O", "4i", 0.3163, 0, 0.9055], ["O", "8j", 0.0156, 0.2366, 0.3216]], "relaxed_in": "r²SCAN", "starting_structure": "a calculated one, made by putting other elements into a structure from the Materials Project or the Crystallography Open Database and relaxing it with the learned potential PET-OMat"}, "values": {"gap_slope_with_pressure_meV_per_GPa": 32.0, "gap_slope_with_log_volume_eV": -1.6, "least_direct_gap_slope_with_log_volume_eV": null, "hydrostatic_bulk_modulus_GPa": 49.9}, "ground_state": {"method": "r²SCAN", "program": "dft", "energy_above_hull_meV_per_atom": 0, "band_gap_eV": 3.49, "magnetic_order": "none"}, "notes_on_the_results": {"notes": ["With 2% less and more volume (steps of 0.02 in ln V), and the shape and atoms relaxed, the pressure changes by +1.01 and −0.99 GPa, which is a bulk modulus of 49.9 GPa. Each 1% of volume changes a by 0.65%, b by 0.05% and c by 0.26%, and the angles too.", "The r²SCAN gap changes by +31 meV when squeezed and by −33 meV when stretched, so dE/d ln V is −1.60 eV and dE/dP is 32.0 meV per GPa.", "The least direct gap changes by +13 meV when squeezed and by −31 meV when stretched. Those make no single slope. The squeezed side alone gives a dE/d ln V of −0.63 eV and the stretched side −1.54, and neither counts as a result."]}, "run_times": {"this_property": ["r²SCAN relaxation in a fixed cell, 7 runs (12 atoms, 240 k-points): from 11 s (1 step) to 27 s (6 steps) on 16 vCPUs (AMD EPYC), summing to 2.2 min.", "r²SCAN single point with band energies, 3 runs (12 atoms): from 14 s (63 k-points, bands at 55 k-points) to 15 s (48 k-points, bands at 57 k-points) on 4 vCPUs (AMD EPYC), summing to 43 s.", "Together these used 38 vCPU-minutes."]}}